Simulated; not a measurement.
{"material": "amorphous Al₂O₃ on monolayer WSe₂", "family": "amorphous insulators on monolayer channels", "design": {"channel": "WSe2", "host": "Al", "guest": null, "share": 0.4, "nitrogen": 0}, "what": "one periodic stack of amorphous Al₂O₃ and monolayer WSe₂, with two interfaces", "formula": "Al58W12H8O91Se24", "method": "A stack is periodic, with one perfect trigonal prismatic sheet of 12 formula units between the two faces of a film of the insulator. The film was melted and quenched alone by the learned potential PET-MAD, with every mass set to 25 u, and four hydrogens on each face, which extra anions balance (two H₂O in an oxide). Restraints kept it within 21 Å, the anions apart, and each hydrogen on an anion near its face. That potential, with D3's dispersion, laid the sheet on the film and set the stack's height. Then r²SCAN+rVV10 relaxed its atoms for up to about eight steps at Γ, and r²SCAN at one other k-point lined up the sheet and the film's middle by the potentials at their atoms. The insulator's edges are medians over 6 cells of the glass alone, which PET-MAD quenched and r²SCAN relaxed. They are from PBE0 with 1/ε∞ of exact exchange, in one snapshot of PET-MAD's zero-point and 300 K vibrations. The sheet is cut from the 2H crystal, as r²SCAN+rVV10 relaxes that. Its edges are the free sheet's in HSE06, each moved as spin–orbit coupling moves r²SCAN's. The code is our DFT code, but for the crystal, the spin–orbit shifts and the glass's ε∞, which are VASP's.", "check_against_measurements": {"summary": "This method failed its check, against 20 barriers for holes by photoemission on MoS₂ and WS₂ of one or more layers. A change of insulator was 1.31 eV off (root mean square), where 0.5 was allowed and predicting no change gives 1.28. The values were 1.0 eV off, and the worst, one each of TiO₂ and ZnO, 2.5 eV. Three changes of channel on silica were 0.95 eV off, against 0.57. Six conduction edges by internal photoemission were from 0.4 eV too low to 1.4 eV too high. These figures are from before hydrogen was tethered to the anions in the melt. The channel's gap, which the barrier for electrons subtracts, is unchecked, as are the density, the permittivity and the bonds.", "properties": {}}, "caveats": ["The barriers rest on the dipoles of the film's faces, which the potential and the assumed amount of hydrogen set, and the standard errors leave that out. The potential feels no long-range field, and nothing keeps a film unpolarised. So a stack's barriers are for the film's middle, between faces whose own can differ by 2 eV. An insulator that is grown on a sheet may meet it quite differently, and its screening of the sheet's gap isn't included.", "A stack has a gap if r²SCAN gives it over 0.3 eV at its one k-point. The others are averaged in, and the mean is unsound if they are the majority.", "By our own rule, a cell is partly crystallised if its cations' strongest Bragg peak is over half a perfect crystal's. Glassy ones have 0.15 to 0.4 of it, and some lie between.", "The hybrid's gaps of these glasses can miss those of real films by about 2 eV either way. Silica's is 9.9 eV against a measured 8.9 (Afanas'ev and Stesmans, 2000).", "The quick quench leaves defects in some films, such as molecules of water, or silicon with under four anions."], "this_stack": {"electron_barrier_ev": 0.702, "hole_barrier_ev": 4.785, "r2scan_gap_at_one_k_point_ev": 2.289}, "mean_of_all_stacks": {"electron_barrier_ev": 1.333, "hole_barrier_ev": 4.154, "percent_with_a_gap": 100.0}, "partly_crystallised": false, "strongest_bragg_peak_of_the_cations": 0.277, "closest_pair_across_without_hydrogen": {"atoms": "Se–O", "angstrom": 3.01}, "hydrogens_on_no_anion": 0, "quench_ps": 14.4, "structure_from_learned_potential": {"lattice_angstrom": [[11.424, 0.0, 0.0], [-5.712, 9.894, 0.0], [0.0, 0.0, 25.913]], "sites_fractional": [["W", 0.1492, 0.6849, 0.0602], ["Se", 0.8156, 0.3527, 0.9954], ["Se", 0.8153, 0.352, 0.1242], ["W", 0.3155, 0.018, 0.0599], ["Se", 0.9828, 0.6857, 0.997], ["Se", 0.9822, 0.6849, 0.1247], ["W", 0.1493, 0.1853, 0.06], ["Se", 0.8146, 0.8539, 0.998], ["Se", 0.8138, 0.8512, 0.1239], ["W", 0.3149, 0.5187, 0.0596], ["Se", 0.9819, 0.1858, 0.9963], ["Se", 0.983, 0.1878, 0.1236], ["W", 0.4809, 0.8519, 0.0599], ["Se", 0.1488, 0.5192, 0.9951], ["Se", 0.149, 0.5186, 0.1242], ["W", 0.4823, 0.3517, 0.0598], ["Se", 0.148, 0.0176, 0.9961], ["Se", 0.1496, 0.0189, 0.1242], ["W", 0.6465, 0.6842, 0.0602], ["Se", 0.3153, 0.3512, 0.9958], ["Se", 0.3158, 0.3524, 0.1239], ["W", 0.8142, 0.0203, 0.0607], ["Se", 0.4816, 0.6858, 0.9954], ["Se", 0.4807, 0.685, 0.1241], ["W", 0.6485, 0.1856, 0.0599], ["Se", 0.3148, 0.8513, 0.9953], ["Se", 0.3151, 0.852, 0.1245], ["W", 0.8154, 0.5183, 0.0602], ["Se", 0.4817, 0.1846, 0.9955], ["Se", 0.4817, 0.1853, 0.124], ["W", 0.9827, 0.8519, 0.0608], ["Se", 0.6494, 0.5193, 0.9958], ["Se", 0.6482, 0.5182, 0.1242], ["W", 0.9822, 0.3537, 0.0597], ["Se", 0.6484, 0.0186, 0.9958], ["Se", 0.6471, 0.0187, 0.1246], ["O", 0.1116, 0.29, 0.7893], ["Al", 0.6748, 0.096, 0.5013], ["Al", 0.5233, 0.4243, 0.7697], ["O", 0.5231, 0.895, 0.6908], ["Al", 0.9804, 0.2129, 0.4773], ["Al", 0.8254, 0.0685, 0.6582], ["O", 0.8861, 0.4469, 0.5257], ["O", 0.2464, 0.0569, 0.7486], ["O", 0.4015, 0.1012, 0.4441], ["Al", 0.6048, 0.4528, 0.4834], ["Al", 0.9865, 0.941, 0.5262], ["Al", 0.0562, 0.4784, 0.5279], ["Al", 0.0496, 0.2666, 0.7258], ["O", 0.8718, 0.7762, 0.7178], ["Al", 0.3629, 0.1605, 0.705], ["Al", 0.9891, 0.9741, 0.2794], ["O", 0.5757, 0.7857, 0.4772], ["O", 0.3399, 0.9475, 0.3545], ["Al", 0.7926, 0.5972, 0.6985], ["O", 0.6951, 0.7831, 0.3902], ["Al", 0.4314, 0.5784, 0.5857], ["O", 0.5589, 0.5475, 0.4445], ["Al", 0.2606, 0.3363, 0.5046], ["Al", 0.9596, 0.3566, 0.6329], ["O", 0.9925, 0.0729, 0.3316], ["O", 0.4504, 0.6047, 0.6902], ["Al", 0.8437, 0.9277, 0.3653], ["Al", 0.5869, 0.0521, 0.7169], ["O", 0.4711, 0.8299, 0.3763], ["O", 0.3884, 0.7094, 0.7566], ["O", 0.1999, 0.7939, 0.7683], ["O", 0.2781, 0.8316, 0.4578], ["O", 0.9528, 0.3174, 0.8738], ["O", 0.0183, 0.6037, 0.8795], ["O", 0.4257, 0.3374, 0.7142], ["O", 0.8189, 0.671, 0.6315], ["O", 0.7128, 0.4135, 0.4477], ["Al", 0.6184, 0.8842, 0.4152], ["O", 0.5695, 0.0019, 0.4484], ["O", 0.909, 0.9152, 0.8051], ["O", 0.8052, 0.3452, 0.6155], ["Al", 0.3597, 0.427, 0.681], ["Al", 0.0046, 0.9529, 0.8612], ["Al", 0.2259, 0.8807, 0.5163], ["O", 0.8872, 0.6709, 0.4554], ["O", 0.9641, 0.9629, 0.4195], ["O", 0.8561, 0.1105, 0.8233], ["O", 0.1061, 0.3571, 0.5078], ["Al", 0.5192, 0.6666, 0.754], ["O", 0.3781, 0.5105, 0.5206], ["Al", 0.4554, 0.161, 0.5076], ["O", 0.8242, 0.1999, 0.4673], ["Al", 0.016, 0.4768, 0.8455], ["Al", 0.8215, 0.9874, 0.7773], ["Al", 0.8873, 0.4386, 0.7322], ["Al", 0.5407, 0.1688, 0.8191], ["O", 0.3227, 0.6034, 0.4297], ["Al", 0.459, 0.6145, 0.4675], ["O", 0.6016, 0.6913, 0.5737], ["O", 0.7586, 0.0224, 0.3816], ["O", 0.677, 0.8147, 0.7714], ["Al", 0.6159, 0.6047, 0.3781], ["O", 0.2157, 0.3705, 0.8762], ["Al", 0.8973, 0.695, 0.3299], ["Al", 0.0644, 0.1511, 0.584], ["O", 0.2205, 0.1013, 0.3693], ["Al", 0.4, 0.2783, 0.5941], ["O", 0.271, 0.6722, 0.3207], ["O", 0.1876, 0.3304, 0.6854], ["Al", 0.3906, 0.731, 0.6836], ["Al", 0.2409, 0.9546, 0.7983], ["O", 0.5103, 0.3232, 0.3796], ["Al", 0.6826, 0.3798, 0.3804], ["O", 0.8202, 0.8127, 0.5325], ["Al", 0.9257, 0.8488, 0.6573], ["Al", 0.8865, 0.5226, 0.4657], ["O", 0.839, 0.6485, 0.8154], ["O", 0.96, 0.608, 0.7128], ["O", 0.9038, 0.095, 0.7218], ["Al", 0.1201, 0.7545, 0.7062], ["O", 0.0478, 0.8035, 0.3719], ["O", 0.1772, 0.5416, 0.8144], ["O", 0.9682, 0.0167, 0.2191], ["Al", 0.8317, 0.1973, 0.3965], ["O", 0.368, 0.6767, 0.61], ["O", 0.8402, 0.9328, 0.6374], ["Al", 0.2846, 0.7194, 0.803], ["O", 0.4189, 0.4353, 0.6166], ["Al", 0.796, 0.7461, 0.7785], ["Al", 0.1892, 0.9469, 0.3435], ["O", 0.0806, 0.4926, 0.5974], ["Al", 0.2133, 0.653, 0.4583], ["O", 0.7328, 0.4116, 0.7027], ["Al", 0.2559, 0.4407, 0.8136], ["O", 0.8857, 0.3932, 0.796], ["Al", 0.0303, 0.2226, 0.8541], ["O", 0.185, 0.8135, 0.5797], ["O", 0.4661, 0.9156, 0.2611], ["Al", 0.7994, 0.2268, 0.8265], ["O", 0.0966, 0.8702, 0.6654], ["O", 0.6519, 0.1311, 0.7792], ["O", 0.6671, 0.2078, 0.8699], ["O", 0.4673, 0.5705, 0.3491], ["O", 0.9885, 0.0951, 0.5189], ["O", 0.056, 0.106, 0.8864], ["O", 0.4534, 0.3147, 0.5118], ["O", 0.5685, 0.3007, 0.6057], ["Al", 0.3866, 0.8436, 0.3173], ["O", 0.0435, 0.5359, 0.4499], ["O", 0.6228, 0.208, 0.5234], ["O", 0.4242, 0.5043, 0.7913], ["O", 0.6981, 0.9982, 0.5456], ["O", 0.0056, 0.2264, 0.4094], ["O", 0.5386, 0.3146, 0.8079], ["O", 0.13, 0.9401, 0.2788], ["O", 0.3068, 0.1352, 0.6384], ["O", 0.7431, 0.5592, 0.3564], ["O", 0.6994, 0.5121, 0.541], ["O", 0.2069, 0.6412, 0.5258], ["O", 0.7712, 0.2945, 0.369], ["Al", 0.0888, 0.1343, 0.392], ["O", 0.5102, 0.1474, 0.6972], ["Al", 0.7409, 0.6626, 0.5733], ["O", 0.33, 0.0404, 0.5465], ["O", 0.3549, 0.7836, 0.862], ["O", 0.7211, 0.141, 0.6712], ["Al", 0.3679, 0.6376, 0.362], ["Al", 0.2116, 0.6724, 0.5995], ["Al", 0.2031, 0.9679, 0.612], ["Al", 0.7243, 0.3675, 0.5619], ["Al", 0.4129, 0.9575, 0.4184], ["O", 0.8625, 0.8257, 0.3125], ["Al", 0.3606, 0.2128, 0.4086], ["Al", 0.6563, 0.2678, 0.6587], ["O", 0.0625, 0.9881, 0.5884], ["O", 0.9622, 0.2024, 0.618], ["O", 0.2421, 0.2514, 0.4427], ["O", 0.9159, 0.8024, 0.9017], ["Al", 0.6758, 0.8416, 0.5355], ["O", 0.0944, 0.9035, 0.49], ["O", 0.9732, 0.3645, 0.7012], ["O", 0.1088, 0.886, 0.8444], ["O", 0.225, 0.7138, 0.6692], ["Al", 0.9727, 0.7134, 0.857], ["O", 0.3939, 0.0236, 0.829], ["O", 0.2339, 0.2468, 0.5631], ["O", 0.6507, 0.5824, 0.7437], ["Al", 0.9956, 0.8273, 0.4336], ["O", 0.9788, 0.67, 0.2783], ["H", 0.9078, 0.0503, 0.2126], ["H", 0.0318, 0.6264, 0.2827], ["H", 0.5132, 0.0114, 0.2557], ["H", 0.0908, 0.8444, 0.2667], ["H", 0.2591, 0.3287, 0.8941], ["H", 0.3919, 0.8807, 0.8633], ["H", 0.8211, 0.7583, 0.9091], ["H", 0.6863, 0.2706, 0.8976]]}, "structure_after_r2scan": {"lattice_angstrom": [[11.424, 0.0, 0.0], [-5.712, 9.894, 0.0], [0.0, 0.0, 25.913]], "sites_fractional": [["W", 0.0993, 0.6531, 0.0615], ["Se", 0.7656, 0.3213, 0.997], ["Se", 0.7659, 0.3198, 0.1257], ["W", 0.2664, 0.9862, 0.0614], ["Se", 0.9322, 0.6529, 0.998], ["Se", 0.9328, 0.6533, 0.1265], ["W", 0.0989, 0.1523, 0.0617], ["Se", 0.7641, 0.8193, 0.9984], ["Se", 0.7648, 0.82, 0.126], ["W", 0.2654, 0.4868, 0.0615], ["Se", 0.9326, 0.1535, 0.9969], ["Se", 0.9322, 0.1556, 0.1247], ["W", 0.4322, 0.8198, 0.0613], ["Se", 0.1, 0.4878, 0.9964], ["Se", 0.0989, 0.4866, 0.1259], ["W", 0.4329, 0.3198, 0.0619], ["Se", 0.0996, 0.9862, 0.9975], ["Se", 0.1011, 0.9865, 0.1259], ["W", 0.5972, 0.6522, 0.062], ["Se", 0.2659, 0.3191, 0.9978], ["Se", 0.2654, 0.3196, 0.1261], ["W", 0.7648, 0.9874, 0.0615], ["Se", 0.4318, 0.6529, 0.9968], ["Se", 0.4313, 0.6533, 0.1262], ["W", 0.5988, 0.1529, 0.0613], ["Se", 0.2654, 0.8193, 0.9965], ["Se", 0.2659, 0.8198, 0.126], ["W", 0.7652, 0.4871, 0.062], ["Se", 0.4325, 0.1535, 0.9968], ["Se", 0.4327, 0.1527, 0.126], ["W", 0.933, 0.82, 0.0621], ["Se", 0.5988, 0.4868, 0.9973], ["Se", 0.5986, 0.4866, 0.1266], ["W", 0.9331, 0.3215, 0.0608], ["Se", 0.5984, 0.9864, 0.9966], ["Se", 0.5984, 0.9867, 0.126], ["O", 0.1253, 0.3018, 0.7888], ["Al", 0.6864, 0.1033, 0.5006], ["Al", 0.5348, 0.4325, 0.77], ["O", 0.5306, 0.9039, 0.6891], ["Al", 0.9934, 0.2201, 0.4768], ["Al", 0.8374, 0.076, 0.658], ["O", 0.8972, 0.4512, 0.5247], ["O", 0.2559, 0.0639, 0.7479], ["O", 0.4124, 0.1085, 0.4432], ["Al", 0.617, 0.4599, 0.4829], ["Al", 0.9994, 0.9485, 0.5258], ["Al", 0.0679, 0.4848, 0.5276], ["Al", 0.0618, 0.2752, 0.7257], ["O", 0.8835, 0.7835, 0.718], ["Al", 0.3746, 0.1686, 0.7053], ["Al", 0.995, 0.9782, 0.2783], ["O", 0.5889, 0.7934, 0.477], ["O", 0.3487, 0.9523, 0.3541], ["Al", 0.8041, 0.6048, 0.6993], ["O", 0.7044, 0.7887, 0.3897], ["Al", 0.4442, 0.5856, 0.586], ["O", 0.5709, 0.5547, 0.4443], ["Al", 0.2742, 0.3436, 0.5046], ["Al", 0.9711, 0.364, 0.6329], ["O", 0.0026, 0.0771, 0.3313], ["O", 0.4606, 0.6114, 0.6894], ["Al", 0.8538, 0.9326, 0.3649], ["Al", 0.5978, 0.0602, 0.7167], ["O", 0.4828, 0.8366, 0.3756], ["O", 0.4014, 0.7176, 0.7559], ["O", 0.2133, 0.8031, 0.7673], ["O", 0.291, 0.839, 0.4576], ["O", 0.9658, 0.3285, 0.8737], ["O", 0.0293, 0.6146, 0.88], ["O", 0.4364, 0.3452, 0.7143], ["O", 0.831, 0.6783, 0.6315], ["O", 0.7232, 0.4191, 0.4471], ["Al", 0.6297, 0.8912, 0.4149], ["O", 0.5804, 0.0092, 0.4476], ["O", 0.9216, 0.9258, 0.805], ["O", 0.817, 0.3524, 0.6151], ["Al", 0.3701, 0.4336, 0.6809], ["Al", 0.0187, 0.9651, 0.8614], ["Al", 0.2382, 0.8874, 0.5163], ["O", 0.8976, 0.675, 0.4542], ["O", 0.9745, 0.9675, 0.4194], ["O", 0.8705, 0.1218, 0.8232], ["O", 0.1187, 0.3642, 0.5077], ["Al", 0.5327, 0.6744, 0.7533], ["O", 0.3905, 0.5181, 0.5207], ["Al", 0.4669, 0.1685, 0.5068], ["O", 0.8363, 0.2055, 0.4667], ["Al", 0.0286, 0.4886, 0.8461], ["Al", 0.8338, 0.9977, 0.7777], ["Al", 0.899, 0.4464, 0.7325], ["Al", 0.5534, 0.176, 0.8189], ["O", 0.336, 0.6116, 0.4298], ["Al", 0.4716, 0.622, 0.4677], ["O", 0.6144, 0.698, 0.5732], ["O", 0.7709, 0.0287, 0.382], ["O", 0.6896, 0.8243, 0.7705], ["Al", 0.627, 0.6104, 0.3776], ["O", 0.2283, 0.3835, 0.8757], ["Al", 0.9077, 0.7005, 0.3292], ["Al", 0.0772, 0.1589, 0.5842], ["O", 0.2311, 0.1075, 0.3691], ["Al", 0.4116, 0.285, 0.5944], ["O", 0.2821, 0.6771, 0.321], ["O", 0.1975, 0.3358, 0.6836], ["Al", 0.4013, 0.7379, 0.6834], ["Al", 0.2513, 0.9623, 0.7979], ["O", 0.5207, 0.3291, 0.3787], ["Al", 0.6927, 0.3849, 0.3797], ["O", 0.8332, 0.8198, 0.532], ["Al", 0.937, 0.8555, 0.6578], ["Al", 0.8973, 0.5271, 0.4649], ["O", 0.8487, 0.6571, 0.8159], ["O", 0.9718, 0.6155, 0.713], ["O", 0.9162, 0.1039, 0.7215], ["Al", 0.1316, 0.7614, 0.706], ["O", 0.0585, 0.8095, 0.3712], ["O", 0.1883, 0.5522, 0.8135], ["O", 0.9607, 0.0136, 0.2195], ["Al", 0.8444, 0.2041, 0.3959], ["O", 0.38, 0.6842, 0.6091], ["O", 0.8534, 0.941, 0.6371], ["Al", 0.2982, 0.7295, 0.8023], ["O", 0.4317, 0.4424, 0.6167], ["Al", 0.8092, 0.7568, 0.779], ["Al", 0.199, 0.9537, 0.3423], ["O", 0.091, 0.5003, 0.5971], ["Al", 0.225, 0.6602, 0.4579], ["O", 0.745, 0.4195, 0.7023], ["Al", 0.2687, 0.4528, 0.8135], ["O", 0.8974, 0.4032, 0.7963], ["Al", 0.0451, 0.2352, 0.8544], ["O", 0.199, 0.8214, 0.5798], ["O", 0.4756, 0.9184, 0.2609], ["Al", 0.8132, 0.2373, 0.8274], ["O", 0.1075, 0.8762, 0.665], ["O", 0.6655, 0.1401, 0.7785], ["O", 0.6784, 0.2141, 0.8695], ["O", 0.4776, 0.5747, 0.3492], ["O", 0.0018, 0.1028, 0.5186], ["O", 0.0727, 0.1194, 0.8856], ["O", 0.4652, 0.3223, 0.5111], ["O", 0.5802, 0.3076, 0.6052], ["Al", 0.3962, 0.8488, 0.3169], ["O", 0.0554, 0.5426, 0.4491], ["O", 0.6343, 0.2152, 0.5225], ["O", 0.4368, 0.5134, 0.7912], ["O", 0.7098, 0.0053, 0.5447], ["O", 0.0179, 0.2327, 0.4089], ["O", 0.5506, 0.3212, 0.8069], ["O", 0.138, 0.9466, 0.2781], ["O", 0.3189, 0.1421, 0.6385], ["O", 0.7535, 0.5646, 0.3558], ["O", 0.7121, 0.5188, 0.5404], ["O", 0.2177, 0.648, 0.5253], ["O", 0.7836, 0.3015, 0.3687], ["Al", 0.098, 0.1384, 0.3911], ["O", 0.5222, 0.1565, 0.6969], ["Al", 0.7541, 0.6696, 0.573], ["O", 0.3417, 0.048, 0.5456], ["O", 0.3696, 0.7898, 0.8612], ["O", 0.7321, 0.1474, 0.6706], ["Al", 0.3797, 0.6434, 0.3618], ["Al", 0.2233, 0.6794, 0.5993], ["Al", 0.2151, 0.975, 0.6121], ["Al", 0.7354, 0.3733, 0.5617], ["Al", 0.4236, 0.9647, 0.4176], ["O", 0.8719, 0.8302, 0.313], ["Al", 0.371, 0.2198, 0.4081], ["Al", 0.6682, 0.2755, 0.6584], ["O", 0.0764, 0.9963, 0.5876], ["O", 0.9729, 0.2099, 0.6171], ["O", 0.2542, 0.2586, 0.4429], ["O", 0.9285, 0.8172, 0.902], ["Al", 0.689, 0.849, 0.5355], ["O", 0.1045, 0.9069, 0.4898], ["O", 0.985, 0.3724, 0.701], ["O", 0.1188, 0.8939, 0.8436], ["O", 0.2352, 0.7186, 0.669], ["Al", 0.9807, 0.7228, 0.8588], ["O", 0.4058, 0.0305, 0.8271], ["O", 0.2467, 0.2544, 0.5631], ["O", 0.6612, 0.5903, 0.743], ["Al", 0.0064, 0.8321, 0.4331], ["O", 0.9859, 0.6788, 0.2759], ["H", 0.92, 0.0674, 0.212], ["H", 0.0232, 0.6201, 0.2737], ["H", 0.518, 0.0103, 0.2497], ["H", 0.1002, 0.8516, 0.2649], ["H", 0.2719, 0.3475, 0.8969], ["H", 0.4075, 0.8863, 0.8649], ["H", 0.8373, 0.7817, 0.9141], ["H", 0.694, 0.2658, 0.9006]]}, "definitions": "The barrier for holes is the channel's valence edge less the insulator's, and that for electrons is the insulator's conduction edge less the channel's. By our own rule, the glass's valence edge passes over one filled level for every 20 anions, which in oxides usually puts it 0.2 to 0.7 eV under the highest, and with nitrogen can put it further. Its conduction edge passes over up to as many empty levels that are spread over fewer than ten atoms.", "run_times": ["r²SCAN and HSE06 on the channel in our DFT code, 2 runs (3 to 12 atoms): 24 to 45 s each on 16 vCPUs (AMD EPYC, Intel Xeon).", "melt, quench and vibrations of the glass with PET-MAD, 6 runs (125 atoms): 1,840 to 2,189 s each on 4 vCPUs (Intel Xeon).", "r²SCAN relaxation of the glass in our DFT code, 6 runs (125 atoms): 111 to 282 s each on 16 vCPUs (AMD EPYC, Intel Xeon).", "levels of the glass in our DFT code, once with HSE06 and twice with dielectric-dependent PBE0, 6 runs (125 atoms): 141 to 354 s each on 16 vCPUs (AMD EPYC, Intel Xeon).", "melt and quench of the film with PET-MAD, 16 runs (157 atoms): 1,715 to 5,771 s each on 4 vCPUs (AMD EPYC).", "relaxation of the sheet on the film with PET-MAD and D3, 16 runs (193 atoms): 597 to 921 s each on 4 vCPUs (AMD EPYC).", "r²SCAN+rVV10 relaxation of the stack in our DFT code, 16 runs (193 atoms): 70 to 779 s each on 16 vCPUs (AMD EPYC, Intel Xeon)."]}